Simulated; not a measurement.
{"formula": "Sr2CuInO3S", "space_group": "P4/nmm", "property": "vacancy", "of": {"defect": "S vacancy", "charge": 0}, "method": {"name": "r²SCAN supercell, relaxed in a fixed cell", "program": "dft", "known_error": "In 25 pure metals the vacancy's energy was 0.3 eV from the measured one on average and up to 1.1 eV off, and five vacancies other than O's in compounds with a gap were 0.2 to 1.1 eV too low; no alloy or metallic compound was checked, and of magnetic compounds only two oxides, whose O vacancies were 0.3 and 0.9 eV too high."}, "notes": ["It is in a supercell of 128 atoms that repeats every 11.6 Å.", "In the compound the chemical potential of S is at most its element's, and wherever it is lower, the vacancy costs less by as much.", "Only the neutral defect was calculated, though in a crystal with a gap a charged one may cost less.", "The remaining notes are on the crystal's structure and ground state.", "r²SCAN puts Cu's and Ag's filled d levels too high, so such a compound's gap is typically 0.8 to 1.5 eV too narrow, and can close."], "caution": "Some of these results are doubtful; see the notes after them.", "values": {"formation_energy_with_its_atom_put_in_its_element_eV": 3.21, "the_same_with_no_atom_moved_eV": 3.82, "element_as": "orthorhombic S₈ (space group Fddd)", "change_of_net_moment_muB": 0.0}, "structure": {"origin_choice": 2, "cell": {"a": 4.09, "c": 15.518}, "sites": [["Sr", "2c", 0.25, 0.25, 0.1767], ["Sr", "2c", 0.25, 0.25, 0.4132], ["Cu", "2a", 0.75, 0.25, 0], ["In", "2c", 0.25, 0.25, 0.6998], ["O", "2c", 0.25, 0.25, 0.5651], ["O", "4f", 0.75, 0.25, 0.276], ["S", "2c", 0.25, 0.25, 0.9158]], "relaxed_in": "r²SCAN", "starting_structure": "a calculated one from the Materials Cloud three-dimensional crystals database, as copied in the data set Massive Atomic Diversity"}, "ground_state": {"method": "r²SCAN", "program": "dft", "energy_above_hull_meV_per_atom": 68, "magnetic_order": "none"}, "notes_on_the_results": {"notes": ["Another defect let the crystal relax to a form that is 3 meV per atom lower, so the crystal is unstable at 0 K, and these numbers are for the undistorted form.", "Relaxing moves the nearest atoms: 4 Cu by 0.28 Å inwards. The distances that shorten by 0.4 Å or more, to under 3.6 Å, are 4 Cu–Cu from 2.89 to 2.43 Å and 2 Cu–Cu from 4.09 to 3.44 Å.", "The crystal's gap in r²SCAN is 1.20 eV, and the vacancy leaves no level deep in it, and no free electrons or holes. Its filled levels lie in the valence band or near it, so any electrons that it frees lie that low, which doesn't rule out a deep donor.", "A learned potential (PET-OMat) finds the crystal itself ready to distort, which may be its own error, so DFT started from the undistorted crystal. Other minima weren't looked for, and one may be lower."]}, "run_times": {"this_property": ["The learned potential PET-OMat, relaxations of a supercell with a vacancy (127 atoms, 1 defect position): 69 s on 16 vCPUs (AMD EPYC).", "r²SCAN relaxation in a fixed cell, 2 runs (4 k-points): 29 s (127 atoms, 9 steps) and 62 s (128 atoms, 6 steps) on 16 vCPUs.", "r²SCAN single point, 4 runs (127 atoms): from 26 s (4 k-points) to 53 s (8 k-points) on 16 vCPUs, summing to 2.5 min.", "r²SCAN single point, 2 runs (16 atoms): 9 s (32 k-points) and 17 s (64 k-points) on 4 vCPUs (Intel Xeon).", "Together these used 85 vCPU-minutes.", "Its runs, timed or not, include those on the perfect crystal, but not any shared ones behind its element's energy."]}}